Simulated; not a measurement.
{"formula": "CsCoScSe3", "space_group": "Cmcm", "property": "phonon spectrum", "method": {"name": "harmonic phonons by finite displacements in r²SCAN+rVV10", "program": "The DFT code for the forces and phonopy 4.13 for the interpolation, with our own scripts for the force constants and sums", "known_error": "In our tests of r²SCAN on magnetic insulators, mostly with a U, the highest optical frequency at Γ, without any longitudinal shift, was typically 1% from the measured one and at worst 35% (17 crystals), and the entropy, which lacks the spins' part, up to 22% too low (4)."}, "notes": ["The force constants are from frozen waves at 8 distinct wavevectors, on a superlattice that is at least 7 Å across.", "Its magnetic state has less symmetry than its space group, as has any distortion that comes with it, which can split modes, and where it makes two kinds of one named point, the softer is listed.", "The LO–TO splitting is from Born charges and ε∞ found by perturbation theory with PBEsol+U, on the crystal as relaxed in PBEsol+U, with a U of 3.32 eV on Co, so the longitudinal modes and the highest frequency are less sure than the rest.", "The optical frequencies at Γ are without the shift of the longitudinal modes.", "On a superlattice under 10 Å across the displacements may be off by 5% or more, since it has few of the long waves on which they rest.", "The sums over the modes are given whether or not the crystal survives to each temperature, and leave out anharmonicity, thermal expansion and the spins' part.", "An instability between the calculated wavevectors could be missed, as could a weak one to a uniform strain.", "The Debye temperature is that of a Debye spectrum with the same mean frequency, and can lie far from the usual one, which rests on the sound waves.", "The dispersion's lines are in the reciprocal axes of the conventional cell, and run from Γ up to the wave that doubles the primitive cell. A point with * is interpolated, which is least sure for the lowest branches, and can make a real mode imaginary. At ζ = 0 the longitudinal modes have their shift for that direction. On a superlattice under 10 Å across, a low mode with * can be off by half or more, as one was in our test of HfVGe. The moments make some equivalent directions unlike. Each line is only one of those, and its indices don't say which.", "Wavevectors q are in the reciprocal axes of the conventional cell. After ≡ comes the shortest equivalent one.", "The remaining notes are on the crystal's structure and ground state.", "r²SCAN's large moments can open a gap in a chalcogenide or pnictide of Fe, Co or Ni that is really a metal, as FeSe is, though a real gap may also be over twice as wide.", "r²SCAN+rVV10 can choose the wrong magnetic order, or give one to a crystal that really has none."], "structure": {"cell": {"a": 3.94, "b": 15.848, "c": 10.371}, "sites": [["Cs", "4c", 0, 0.2578, 0.25], ["Co", "4c", 0, 0.5351, 0.25], ["Sc", "4a", 0, 0, 0], ["Se", "4c", 0, 0.9464, 0.25], ["Se", "8f", 0, 0.3866, 0.5539]], "relaxed_in": "r²SCAN+rVV10", "starting_structure": "a calculated one, made by putting other elements into a structure from the Materials Project or the Crystallography Open Database and relaxing it with the learned potential PET-OMat"}, "values": {"has_imaginary_modes": false, "highest_frequency_cm-1": 283, "optical_frequencies_at_gamma_cm-1": [46, 46, 55, 57, 60, 65, 74, 79, 80, 84, 84, 93, 95, 111, 119, 123, 144, 160, 171, 173, 179, 182, 182, 190, 193, 216, 230, 230, 235, 251, 258, 274, 274], "highest_longitudinal_frequency_at_gamma_cm-1": 282, "frequencies_at_zone_boundary_cm-1": {"q = (1, 0, 0) ≡ (0, 1, 0)": [28, 31, 42, 43, 49, 49, 52, 58, 63, 65, 78, 78, 84, 85, 95, 99, 111, 119, 124, 144, 161, 171, 173, 179, 182, 184, 190, 193, 216, 230, 231, 235, 252, 256, 277, 283], "q = (0, 0, 1/2)": [28, 28, 32, 32, 49, 49, 61, 61, 74, 74, 80, 80, 87, 87, 88, 88, 121, 121, 128, 128, 161, 161, 178, 178, 178, 178, 209, 209, 230, 230, 247, 247, 257, 257, 274, 274], "q = (1, 0, 1/2) ≡ (0, 1, 1/2)": [38, 38, 45, 45, 51, 51, 55, 55, 65, 65, 74, 74, 89, 89, 93, 93, 122, 122, 128, 128, 160, 160, 178, 178, 178, 178, 209, 209, 230, 230, 240, 240, 252, 252, 278, 278], "q = (1/2, 1/2, 0)": [42, 44, 58, 63, 70, 75, 75, 80, 85, 88, 91, 96, 99, 107, 110, 127, 130, 131, 133, 139, 159, 160, 177, 179, 180, 184, 187, 201, 207, 216, 219, 229, 246, 253, 258, 275], "q = (1/2, 1/2, 1/2)": [43, 43, 61, 61, 73, 73, 77, 77, 87, 87, 92, 92, 109, 109, 122, 122, 129, 129, 132, 132, 156, 156, 177, 177, 182, 182, 190, 190, 215, 215, 235, 235, 237, 237, 271, 271]}, "dispersion_cm-1": {"(ζ, 0, 0)": {"ζ = 0": [0, 0, 0, 46, 46, 55, 57, 61, 65, 74, 79, 80, 84, 84, 94, 95, 111, 119, 123, 144, 160, 171, 179, 182, 182, 190, 193, 216, 221, 230, 235, 251, 253, 258, 274, 274], "ζ = 1/2*": [43, 43, 61, 61, 69, 74, 75, 80, 88, 88, 89, 96, 99, 107, 110, 127, 131, 131, 133, 139, 159, 160, 177, 179, 180, 184, 187, 201, 207, 216, 219, 229, 246, 253, 258, 275], "ζ = 1": [28, 31, 42, 43, 49, 49, 52, 58, 63, 65, 78, 78, 84, 85, 95, 99, 111, 119, 124, 144, 161, 171, 173, 179, 182, 184, 190, 193, 216, 230, 231, 235, 252, 256, 277, 283]}, "(0, ζ, 0)": {"ζ = 0": [0, 0, 0, 46, 46, 55, 57, 60, 65, 74, 79, 80, 84, 93, 93, 102, 111, 119, 123, 144, 160, 171, 173, 179, 182, 182, 190, 193, 216, 230, 231, 235, 254, 258, 274, 282], "ζ = 1/2*": [18, 20, 32, 43, 47, 52, 56, 56, 65, 73, 76, 79, 85, 92, 94, 99, 111, 119, 123, 144, 160, 171, 173, 179, 182, 183, 190, 193, 216, 230, 231, 235, 253, 257, 275, 282], "ζ = 1": [28, 31, 42, 43, 49, 49, 52, 58, 63, 65, 78, 78, 84, 85, 95, 99, 111, 119, 124, 144, 161, 171, 173, 179, 182, 184, 190, 193, 216, 230, 231, 235, 252, 256, 277, 283]}, "(0, 0, ζ)": {"ζ = 0": [0, 0, 0, 46, 47, 55, 57, 60, 65, 74, 79, 80, 84, 84, 93, 95, 119, 120, 123, 144, 160, 171, 173, 179, 182, 182, 190, 215, 230, 231, 235, 251, 255, 258, 274, 275], "ζ = 1/4*": [14, 17, 31, 41, 43, 55, 60, 60, 63, 78, 81, 81, 83, 84, 92, 93, 120, 121, 123, 139, 160, 167, 174, 174, 181, 181, 200, 214, 230, 230, 239, 253, 256, 256, 273, 274], "ζ = 1/2": [28, 28, 32, 32, 49, 49, 61, 61, 74, 74, 80, 80, 87, 87, 88, 88, 121, 121, 128, 128, 161, 161, 178, 178, 178, 178, 209, 209, 230, 230, 247, 247, 257, 257, 274, 274]}}, "density_of_states": {"bin_width_cm-1": 20, "percent_of_modes": [0, 3, 11, 13, 11, 6, 11, 5, 7, 8, 6, 7, 7, 5, 0]}, "mean_frequency_cm-1": 141, "mean_frequency_by_element_cm-1": {"Cs": 60, "Co": 178, "Sc": 186, "Se": 141}, "debye_temperature_of_the_mean_frequency_K": 271, "widest_gap_cm-1": 0, "zero_point_energy_meV_per_atom": 26.3, "vibrational_free_energy_meV_per_atom": {"50 K": 25, "100 K": 20, "200 K": -4, "298 K": -40, "600 K": -191, "1000 K": -451}, "vibrational_entropy_J_per_K_mol_atoms": {"50 K": 6.0, "100 K": 15.5, "200 K": 29.6, "298 K": 38.9, "600 K": 55.9, "1000 K": 68.6}, "isochoric_heat_capacity_J_per_K_mol_atoms": {"50 K": 9.8, "100 K": 17.6, "200 K": 22.5, "298 K": 23.8, "600 K": 24.6, "1000 K": 24.8}, "isochoric_specific_heat_at_298_K_J_per_g_K": 0.301, "mean_on_site_force_constant_N_per_m": {"Cs": 32, "Co": 132, "Sc": 102, "Se": 108}, "rms_displacement_along_one_axis_at_298_K_Å": {"Cs": 0.141, "Co": 0.109, "Sc": 0.104, "Se": 0.104}, "rms_displacement_along_one_axis_at_0_K_Å": {"Cs": 0.048, "Co": 0.047, "Sc": 0.05, "Se": 0.044}, "rms_displacement_by_axis_at_298_K_Å": {"Cs": {"a": 0.127, "b": 0.127, "c": 0.165}, "Co": {"a": 0.101, "b": 0.123, "c": 0.102}, "Sc": {"a": 0.093, "b": 0.12, "c": 0.098}, "Se": {"a": 0.1, "b": 0.111, "c": 0.1}}}, "ground_state": {"method": "r²SCAN+rVV10", "program": "dft", "energy_above_hull_meV_per_atom": 0, "magnetic_order": "antiferromagnetic"}, "notes_on_the_results": {"notes": ["The zone's boundary is listed only where a wave doubles the cell. The softest mode there has 67% of its kinetic energy on Se, 18% on Co and 15% on Sc, and moves the atoms mostly along c.", "The spectrum has no gap wider than 6 cm⁻¹.", "The forces are those of its calculated antiferromagnetic order at 0 K."]}, "run_times": {"this_property": ["r²SCAN+rVV10 single point, 97 runs (spin-polarised): from 82 s (24 atoms, 96 k-points) to 13 min (48 atoms, 48 k-points) on 16 vCPUs, summing to 9.4 h.", "PBEsol+U single point, 4 runs (24 atoms, spin-polarised): from 34 s (8 k-points, light settings) to 55 s (16 k-points) on 4 vCPUs (Intel Xeon), summing to 2.9 min.", "PBEsol+U single point, 2 runs (24 atoms, spin-polarised): 17 s (60 k-points) and 77 s (64 k-points) on 16 vCPUs.", "PBEsol+U search for the lowest filling of the orbitals, 2 runs (24 atoms, 4 k-points, spin-polarised, light settings): 33 s to 2.8 min each on 4 vCPUs (Intel Xeon).", "PBEsol+U relaxation (24 atoms, 36 k-points, spin-polarised, 5 steps): 48 s on 16 vCPUs (Intel Xeon).", "PBEsol+U single point with band energies, 3 runs (24 atoms, 60 k-points, spin-polarised): from 19 s (bands at 10 k-points) to 2.6 min (bands at 69 k-points) on 16 vCPUs, summing to 4.3 min.", "PBEsol+U DFPT permittivity and Born charges with their ground state (24 atoms, 45 k-points, further k-points of its own for the field's response, spin-polarised): 18 min on 16 vCPUs (Intel Xeon).", "phonopy, phonon spectrum and thermal properties from given force constants (12 atoms): 3 s on 4 vCPUs (AMD EPYC).", "phonopy, phonon density of states from given force constants (12 atoms): 2 s on 4 vCPUs (AMD EPYC).", "phonopy, phonon dispersion from given force constants (12 atoms): 2 s on 4 vCPUs (AMD EPYC).", "Together these used 157 vCPU-hours."]}}